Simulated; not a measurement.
{"formula": "K2Pt(CN)6", "space_group": "P-31m", "property": "elastic stiffness", "method": {"name": "r²SCAN, from the stresses under strains of about 1% with the atoms relaxed, at 0 K", "program": "dft", "known_error": "In our tests of r²SCAN on semiconductors and insulators without moments, the bulk modulus was typically 6% from the measured one (167 crystals), and the shear modulus 4%, mostly too high (57)."}, "notes": ["The constants are the independent ones, in Voigt's notation, with x along a and y in the plane of a and b.", "The first three moduli are a polycrystal's, as Hill's means of Reuss's and Voigt's bounds, and they give the sound speeds and the Debye temperature. The hydrostatic bulk modulus is a single crystal's, in the limit of zero pressure. The minimum conductivity is Cahill's estimate of what vibrations alone would carry in the same solid fully disordered, at high temperature, and isn't the crystal's.", "An elastically stable crystal can still have unstable vibrations.", "The values leave out spin–orbit coupling.", "The remaining notes are on the crystal's structure and ground state.", "The gap in r²SCAN is typically 20 to 30% too narrow, by our tests."], "caution": "Some of these results are doubtful; see the notes after them.", "structure": {"cell": {"a": 7.427, "c": 6.701}, "sites": [["K", "2c", "1/3", "2/3", 0], ["Pt", "1b", 0, 0, 0.5], ["C", "6k", 0.2204, 0, 0.3256], ["N", "6k", 0.3457, 0, 0.2233]], "relaxed_in": "r²SCAN", "starting_structure": "a measured one from the Crystallography Open Database"}, "values": {"bulk_modulus_GPa": 15.9, "shear_modulus_GPa": 5.1, "young_modulus_GPa": 13.8, "poisson_ratio": 0.36, "elastically_stable": true, "elastic_constants_GPa": {"C11": 18.9, "C12": 12.7, "C13": 15.2, "C33": 21.4, "C44": 11.6, "C15": 0.7}, "density_g_per_cm3": 2.23, "hydrostatic_bulk_modulus_GPa": 15.7, "bulk_modulus_bounds_GPa": [15.7, 16.2], "shear_modulus_bounds_GPa": [3.8, 6.3], "universal_anisotropy_index": 3.3, "bulk_over_shear_modulus": 3.13, "young_moduli_along_x_y_z_GPa": [7.6, 7.6, 6.8], "linear_compressibilities_along_x_y_z_per_TPa": [29.0, 29.0, 5.6], "longitudinal_sound_speed_km_per_s": 3.19, "transverse_sound_speed_km_per_s": 1.51, "mean_sound_speed_km_per_s": 1.7, "debye_temperature_K": 183, "minimum_lattice_thermal_conductivity_W_per_m_K": 0.45}, "ground_state": {"method": "r²SCAN", "program": "dft", "energy_above_hull_meV_per_atom": 193, "magnetic_order": "none"}, "notes_on_the_results": {"notes": ["The crystal is so anisotropic that its polycrystal's shear modulus, and what follows from that, is only a rough guide."]}, "run_times": {"this_property": ["r²SCAN relaxation in a fixed cell for the elastic constants, 5 runs (15 atoms, 80 k-points): from 8 s (2 steps) to 16 s (6 steps) on 16 vCPUs (AMD EPYC), summing to 63 s."]}}